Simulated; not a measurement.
{"formula": "ScCrN2", "space_group": "R-3m", "property": "surface energy and band edges", "of": {"face": "(1 0 -1 4)", "termination": "ScCrN2, with ScCrN2 at 2.15 Å beneath it as cut"}, "method": {"name": "r²SCAN on a slab, with HSE06 for the band edges that are marked so", "program": "dft", "known_error": "Magnets with a gap are untested, and on ten faces of other crystals ionisation energies were on average 0.8 eV too low in r²SCAN and 0.4 eV off in HSE06, and up to 1.7 and 1.1 too low."}, "notes": ["The slab was started in the crystal's magnetic order, and no other was tried at the face.", "The band edges are the crystal's own, and leave out the face's states in the gap.", "The moments are sizes, for each element's outermost atoms, however deep those lie. Each is within a sphere whose radius is about 0.4 of its atom's shortest bond, so a change in that bond at the face changes the value by that alone.", "The slab's atoms weren't shaken in DFT, so any distortion that orders the orbitals at the face may have been missed. In our tests with a U on six faces whose ions have a choice of orbitals, shaking lowered two surface energies, by 12 and 23%.", "The slab is bare and stoichiometric. A learned potential (PET-OMat) chose its cut and starting positions, from which r²SCAN relaxed it, with its middle held. A reconstruction may have been missed.", "The remaining notes are on the crystal's structure and ground state.", "r²SCAN can choose the wrong magnetic order, or give one to a crystal that really has none."], "caution": "The crystal's structure or ground state is in some doubt; see the notes after the results.", "values": {"surface_energy_J_per_m2": 1.54, "ionisation_energy_eV": 3.69, "electron_affinity_eV": 2.31, "ionisation_energy_hse06_eV": 4.5, "electron_affinity_hse06_eV": 2.03, "gap_at_face_eV": 1.11, "filled_surface_states_above_valence_top_eV": 0.27, "tensile_surface_stress_averaged_over_directions_N_per_m": 3.5, "outer_atoms_move_out_from_slab_middle_A": {"N": -0.02, "Sc": 0.01, "Cr": -0.14}, "moment_within_spheres_of_topmost_atoms_μB": {"Cr": 2.24}, "their_moment_within_spheres_in_the_crystal_μB": {"Cr": 2.31}}, "structure": {"cell": {"a": 3.064, "c": 14.709}, "sites": [["Sc", "3a", 0, 0, 0], ["Cr", "3b", 0, 0, 0.5], ["N", "6c", 0, 0, 0.2449]], "relaxed_in": "r²SCAN", "starting_structure": "a calculated one from the Alexandria database", "slab": {"atoms": 80, "thickness_A": 21.5, "surface_cell": {"a": 6.06, "b": 6.12, "gamma": 90.0}}}, "ground_state": {"method": "r²SCAN", "program": "dft", "energy_above_hull_meV_per_atom": 0, "magnetic_order": "antiferromagnetic"}, "notes_on_the_results": {"notes": ["The cut breaks 10.8 Cr–N (2.11 Å), 10.8 Sc–N (2.20 Å) and 10.8 Sc–Sc (3.06 to 3.07 Å) bonds per nm², besides 21.6 Sc–Cr (3.00 to 3.04 Å) and 5.4 Cr–Cr (3.03 Å) contacts, for the two new faces together.", "The remaining notes are on the crystal's structure and ground state.", "A non-collinear magnetic order, of which none was calculated, is likely to be lower.", "In its magnetic order, a distortion shifts atoms by up to 0.04 Å, which is averaged out in the structure that is given.", "Without a U, the gap in r²SCAN of a compound with moments on an open d shell can be several times too narrow."]}, "run_times": {"this_property": ["The learned potential PET-OMat, first guess at the structure, which DFT may not use (16 atoms): 10 s on 4 vCPUs (AMD EPYC).", "The learned potential PET-OMat, screening and relaxations of candidate slabs, 4 runs: from 39 s (at most 96 atoms, 1 face) to 2.3 min (at most 96 atoms, 9 faces) on 16 vCPUs, summing to 5.8 min.", "r²SCAN relaxation in a fixed cell, 12 runs (spin-polarised, cell with vacuum): from 53 s (48 atoms, 9 k-points, 5 steps) to 9.6 min (96 atoms, 12 k-points, 6 steps) on 16 vCPUs, summing to 40 min.", "r²SCAN single point, 20 runs (spin-polarised): from 11 s (16 atoms, 195 k-points) to 5.1 min (96 atoms, 18 k-points, cell with vacuum) on 16 vCPUs, summing to 32 min.", "r²SCAN single point (16 atoms, 96 k-points, spin-polarised): 23 s on 4 vCPUs (Intel Xeon).", "r²SCAN single point with band energies, 6 runs (spin-polarised, cell with vacuum): from 2.6 min to 8.5 min (both of those: 96 atoms, 18 k-points, bands at 22 k-points) on 16 vCPUs, summing to 31 min.", "r²SCAN single point with band energies (16 atoms, 48 k-points, bands at 1 k-point, spin-polarised): 13 s on 4 vCPUs (Intel Xeon).", "HSE06 single point with band energies (16 atoms, 48 k-points, bands at 8 k-points, spin-polarised): 85 s on 16 vCPUs (Intel Xeon).", "HSE06 single point, 6 runs (spin-polarised, cell with vacuum): from 1.8 min (48 atoms, 4 k-points) to 13 min (64 atoms, 8 k-points) on 16 vCPUs, summing to 50 min.", "Together these used 43 vCPU-hours.", "These runs were for 6 cuts of its faces together."]}}